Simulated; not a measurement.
{"formula": "NaZn2(HPO4)(PO4)", "space_group": "P-1", "property": "a calculation that gave no result", "of": {"calculation": "Bader's analysis"}, "method": {"name": "Bader's analysis, for the crystal as relaxed in r²SCAN", "program": "dft"}, "notes": ["The remaining notes are on the crystal's structure and ground state.", "The gap in r²SCAN is typically 20 to 30% too narrow, by our tests."], "structure": {"cell": {"a": 5.107, "b": 8.599, "c": 8.774, "alpha": 96.76, "beta": 100.57, "gamma": 106.01}, "sites": [["Na", "2i", 0.0881, 0.3126, 0.3073], ["Zn", "2i", 0.1729, 0.8826, 0.1071], ["Zn", "2i", 0.2759, 0.3874, 0.7386], ["H", "2i", 0.4164, 0.9292, 0.6244], ["P", "2i", 0.3436, 0.7436, 0.4194], ["P", "2i", 0.408, 0.25, 0.06], ["O", "2i", 0.0896, 0.5937, 0.3469], ["O", "2i", 0.2244, 0.1153, 0.1297], ["O", "2i", 0.2258, 0.2376, 0.8911], ["O", "2i", 0.2941, 0.814, 0.5834], ["O", "2i", 0.3078, 0.7719, 0.9487], ["O", "2i", 0.368, 0.8804, 0.3205], ["O", "2i", 0.3881, 0.3049, 0.551], ["O", "2i", 0.4394, 0.4133, 0.1619]], "relaxed_in": "r²SCAN", "starting_structure": "a measured one from the Crystallography Open Database"}, "ground_state": {"method": "r²SCAN", "program": "dft", "energy_above_hull_meV_per_atom": 0, "magnetic_order": "none"}, "notes_on_the_results": {"notes": ["The DFT code has no result, since this run didn't finish."]}, "run_times": {"this_calculation": ["r²SCAN single point with Bader charges, stopped by an error, 3 runs (28 atoms, 126 k-points): 1.9 to 3.0 min each on 16 vCPUs (AMD EPYC), summing to 6.9 min."]}}